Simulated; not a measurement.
{"material": "amorphous SiO₂/largely crystalline HfO₂ with an oxide layer of 75% Ag and 25% Ti", "family": "dipole layers between amorphous silica and largely crystalline hafnia", "design": {"dopant": "Ag", "codopant": "Ti", "share": 25}, "added_cations_1e14_per_cm2": {"Ag": 5.44, "Ti": 1.81}, "method": "Learned potentials made this structure. NEP89 quenched the two films, and PET-MAD relaxed them, and then, with every mass set to 25 u, melted the middle of the stack at 5000 K, held it at 3200 K for 4.5 ps, cooled it to 1400 K in 9 ps and then to 100 K, and relaxed it. r²SCAN at 500 eV (PAW, Γ point, dipole correction) then relaxed it for up to 12 steps, towards 0.12 eV/Å. Atoms tagged 0 stayed where the potentials put them, and those tagged 2 moved as one body. The undoped stacks' and crystalline oxides' values were calculated beforehand in the DFT code, with the same PAW files. A threshold shift is the vacuum step of a blank, which is the same stack with a layer of HfO₂, less this stack's.", "check_against_measurements": "This method missed its check: for six elements, differences between mean shifts were 0.32 V off, where 0.25 was allowed and predicting no change gives 0.44. That supports a large change's direction, and not its size. The other quantities are unchecked. No measured shift was compared for Ag. Measured with Ti alone, in other stacks: about +0.25 V for 1 nm of its oxide (Maeng et al., Applied Physics Letters 96, 082905, 2010).", "limits": "There is no silicon channel, gate metal or fixed charge, and the layer was put at the interface by hand. The potentials have no explicit long-range electrostatics. PET-MAD's energies favour large dipoles more than r²SCAN's do, so it probably exaggerates differences between layers. The slab's free faces can set its gap. The melt's height is fixed by an assumed volume for each oxide, which the added thickness mostly repeats.", "note": "This is one small glass. Its step scatters from glass to glass by 0.6 to 1.2 V, depending on the layer, so only the mean of many is a prediction. A state's shares are as the DFT code divides it among the atoms, and another division would give other shares.", "zero_of_the_shifts": "The blank only adds HfO₂ to HfO₂, which should shift nothing, yet its vacuum step lies 0.26 ± 0.05 V from that of the stack with no layer, for an unknown cause. So the zero of these shifts is unsure by about that much, and those from the blank were mostly more negative than the measured ones.", "threshold_shift_of_all_cells_V": {"mean": -0.882, "standard_error": 0.079, "cells": 122, "mean_from_the_stack_with_no_layer": -0.603}, "r2SCAN": {"vacuum_step_hafnia_less_silica_eV": 0.649, "slab_gap_eV": 1.921, "highest_filled_state_shares": {"O": 0.69, "Si": 0.0, "Hf": 0.04, "Ag": 0.27, "Ti": 0.0}, "lowest_empty_state_shares": {"O": 0.38, "Si": 0.03, "Hf": 0.03, "Ag": 0.56, "Ti": 0.01}, "threshold_shift_V": -1.445, "largest_force_left_eV_per_angstrom": 0.093, "dopants": {"Ag": {"effective_coordination_number": 2.83, "oxygen_bond_angstrom": 2.263, "share_of_its_oxygens_on_Si": 0.08, "share_of_its_oxygens_on_Hf": 0.85}, "Ti": {"effective_coordination_number": 4.17, "oxygen_bond_angstrom": 1.856, "share_of_its_oxygens_on_Si": 0.12, "share_of_its_oxygens_on_Hf": 0.62}}, "Si_O_Si_bridges": 47, "oxygens_on_one_Si": 2, "O_O_bonds": 0}, "structure_from_the_learned_potentials": {"cell_angstrom": [10.5, 10.5, 28.0], "elements": "O Si O O Si O O O Si O O O Si Si O O Si O O Si Si Si O O O O O O O Si Si O O Si O Si Si O Si O O O O O O O Si O O Si O Si O Si O Si O O O Si O O O Si O O Si Si O O O O O O Hf O O Hf O Hf O Hf O O Hf O O O O O O Hf O O Hf Hf O O Hf O Hf O O O O O O Hf Hf Hf O Hf O Hf Hf O Hf O O O O Hf O O O Hf Hf O O Hf O O O Hf O O Hf O O O Hf O O O Ag Ag Ag Ag O Ag O Ag Ti O O O Ti O O", "tags": "111010011110011110000000011011011100110100001000111110100110100100001011222122221211212122112121111122112111112221121122112212211222121112221221111111111111111", "positions_angstrom": [[0.028, 7.762, 11.928], [9.741, 9.155, 11.726], [5.977, 6.183, 8.878], [5.727, 4.44, 7.107], [3.016, 8.151, 10.739], [9.86, 3.636, 5.707], [4.069, 10.345, 7.446], [7.6, 7.775, 10.257], [0.627, 1.351, 11.733], [6.865, 3.868, 9.492], [6.392, 9.862, 11.107], [3.89, 1.062, 5.103], [5.192, 7.603, 5.891], [6.11, 0.894, 10.726], [0.8, 5.812, 10.152], [3.197, 5.785, 8.922], [1.72, 6.47, 8.994], [2.062, 2.992, 5.456], [9.553, 6.292, 5.865], [6.739, 4.906, 8.264], [4.602, 10.347, 5.9], [10.162, 10.208, 6.333], [0.714, 2.523, 7.643], [4.682, 3.587, 5.019], [3.867, 2.398, 7.362], [8.334, 8.924, 12.553], [2.216, 1.42, 12.084], [0.279, 1.008, 5.536], [8.92, 2.325, 8.96], [8.468, 8.613, 9.157], [3.622, 2.554, 5.742], [3.608, 2.364, 15.475], [4.802, 1.239, 11.688], [6.998, 8.44, 11.628], [6.201, 0.14, 6.068], [4.479, 6.776, 8.735], [0.927, 6.444, 11.648], [0.491, 1.448, 10.132], [4.22, 1.172, 8.388], [3.162, 1.079, 9.619], [7.399, 4.626, 5.131], [4.439, 8.884, 5.193], [8.222, 4.952, 7.578], [5.248, 6.187, 5.097], [5.656, 1.158, 9.176], [1.017, 6.368, 7.573], [5.783, 4.693, 5.514], [9.318, 7.638, 8.201], [8.819, 4.218, 13.755], [9.771, 4.046, 12.501], [2.471, 7.019, 11.826], [3.338, 0.701, 11.188], [0.035, 10.442, 12.288], [8.778, 4.847, 6.032], [3.134, 9.605, 11.399], [7.301, 9.563, 6.571], [8.658, 9.953, 5.792], [0.028, 2.596, 12.549], [0.43, 5.233, 12.594], [10.303, 7.266, 6.957], [7.369, 1.852, 11.061], [10.142, 0.188, 7.887], [4.367, 7.405, 7.262], [8.068, 3.026, 10.146], [7.586, 9.566, 8.173], [0.325, 8.695, 6.303], [10.347, 1.604, 8.654], [0.586, 2.57, 6.028], [8.966, 4.001, 11.083], [6.732, 8.081, 6.168], [9.431, 9.471, 10.167], [1.927, 8.03, 9.507], [8.77, 9.539, 20.966], [5.271, 6.816, 21.166], [1.772, 8.29, 22.552], [8.721, 0.165, 17.341], [3.513, 1.894, 22.975], [0.018, 0.454, 21.445], [5.264, 4.287, 20.969], [0.018, 5.703, 21.452], [4.788, 4.88, 14.477], [5.273, 8.289, 22.556], [3.463, 5.463, 19.314], [8.744, 2.602, 17.536], [7.019, 0.452, 21.453], [2.761, 4.96, 16.772], [7.017, 1.892, 22.98], [5.247, 0.163, 17.235], [0.021, 9.585, 22.919], [1.769, 6.816, 21.164], [8.589, 7.94, 17.021], [8.81, 4.12, 18.889], [1.768, 1.566, 21.16], [0.033, 2.874, 19.137], [8.765, 3.039, 22.556], [1.703, 9.206, 18.805], [3.592, 0.22, 19.29], [6.74, 6.785, 15.319], [7.005, 1.435, 17.612], [7.055, 8.138, 19.025], [1.765, 3.038, 22.553], [7.024, 9.586, 22.929], [1.745, 2.613, 17.409], [8.469, 5.027, 16.968], [3.52, 7.146, 22.975], [3.518, 2.923, 19.14], [5.179, 2.751, 17.284], [5.314, 4.019, 18.919], [0.031, 1.444, 17.631], [3.624, 6.72, 17.733], [0.017, 1.891, 22.976], [3.519, 5.703, 21.45], [8.77, 6.816, 21.165], [3.443, 1.462, 17.667], [1.74, 4.037, 18.857], [8.768, 1.569, 21.163], [8.806, 9.222, 18.768], [0.005, 8.206, 18.959], [3.523, 9.588, 22.927], [0.022, 7.143, 22.98], [6.967, 2.887, 19.108], [8.634, 3.386, 15.591], [5.276, 9.536, 20.97], [5.269, 1.565, 21.166], [7.065, 5.457, 19.24], [8.772, 8.29, 22.553], [7.018, 5.701, 21.454], [0.053, 5.336, 19.216], [5.277, 5.279, 17.268], [3.518, 0.452, 21.45], [7.008, 4.334, 22.93], [1.775, 9.537, 20.966], [10.206, 2.228, 15.598], [5.265, 3.04, 22.555], [3.515, 8.191, 19.16], [0.031, 0.189, 19.296], [5.3, 9.296, 18.878], [8.759, 4.288, 20.972], [7.022, 7.142, 22.981], [1.765, 4.287, 20.97], [7.047, 6.706, 17.453], [0.01, 4.334, 22.926], [3.514, 4.337, 22.927], [5.268, 7.84, 17.354], [4.744, 9.452, 15.53], [8.474, 8.462, 14.897], [1.97, 6.924, 15.045], [5.404, 1.646, 14.245], [6.925, 0.186, 19.285], [0.001, 6.582, 17.17], [6.104, 7.478, 12.507], [1.632, 2.389, 14.648], [5.454, 6.632, 14.126], [4.082, 7.661, 14.579], [1.98, 7.711, 17.17], [7.156, 2.1, 15.552], [4.216, 4.051, 15.981], [4.418, 7.807, 10.005], [1.778, 0.117, 17.325]]}, "structure_after_r2SCAN": {"cell_angstrom": [10.5, 10.5, 28.0], "elements": "O Si O O Si O O O Si O O O Si Si O O Si O O Si Si Si O O O O O O O Si Si O O Si O Si Si O Si O O O O O O O Si O O Si O Si O Si O Si O O O Si O O O Si O O Si Si O O O O O O Hf O O Hf O Hf O Hf O O Hf O O O O O O Hf O O Hf Hf O O Hf O Hf O O O O O O Hf Hf Hf O Hf O Hf Hf O Hf O O O O Hf O O O Hf Hf O O Hf O O O Hf O O Hf O O O Hf O O O Ag Ag Ag Ag O Ag O Ag Ti O O O Ti O O", "tags": "111010011110011110000000011011011100110100001000111110100110100100001011222122221211212122112121111122112111112221121122112212211222121112221221111111111111111", "positions_angstrom": [[0.023, 7.782, 11.943], [9.734, 9.173, 11.724], [5.978, 6.184, 8.867], [5.727, 4.44, 7.107], [3.018, 8.182, 10.719], [9.86, 3.636, 5.707], [4.069, 10.345, 7.446], [7.596, 7.784, 10.229], [0.606, 1.377, 11.737], [6.847, 3.856, 9.47], [6.386, 9.902, 11.012], [3.89, 1.062, 5.103], [5.192, 7.603, 5.891], [6.101, 0.94, 10.696], [0.782, 5.869, 10.134], [3.194, 5.793, 8.919], [1.724, 6.498, 8.99], [2.062, 2.992, 5.456], [9.553, 6.292, 5.865], [6.739, 4.906, 8.264], [4.602, 10.347, 5.9], [10.162, 10.208, 6.333], [0.714, 2.523, 7.643], [4.682, 3.587, 5.019], [3.867, 2.398, 7.362], [8.298, 8.969, 12.494], [2.196, 1.456, 12.055], [0.279, 1.008, 5.536], [8.899, 2.305, 8.902], [8.479, 8.622, 9.155], [3.622, 2.554, 5.742], [3.472, 2.694, 15.335], [4.788, 1.276, 11.639], [6.973, 8.493, 11.567], [6.201, 0.14, 6.068], [4.479, 6.776, 8.735], [0.922, 6.467, 11.642], [0.473, 1.448, 10.128], [4.22, 1.172, 8.388], [3.146, 1.082, 9.594], [7.399, 4.626, 5.131], [4.439, 8.884, 5.193], [8.222, 4.952, 7.578], [5.248, 6.187, 5.097], [5.661, 1.204, 9.14], [1.017, 6.368, 7.573], [5.783, 4.693, 5.514], [9.318, 7.638, 8.201], [8.7, 4.37, 13.569], [9.734, 4.089, 12.415], [2.467, 7.044, 11.788], [3.32, 0.732, 11.172], [0.025, 10.46, 12.287], [8.778, 4.847, 6.032], [3.124, 9.634, 11.382], [7.301, 9.563, 6.571], [8.658, 9.953, 5.792], [-0.063, 2.613, 12.498], [0.438, 5.225, 12.541], [10.303, 7.266, 6.957], [7.377, 1.874, 11.031], [10.142, 0.188, 7.887], [4.367, 7.405, 7.262], [8.075, 3.029, 10.099], [7.586, 9.566, 8.173], [0.325, 8.695, 6.303], [10.347, 1.604, 8.654], [0.586, 2.57, 6.028], [9.007, 4.033, 10.952], [6.732, 8.081, 6.168], [9.456, 9.466, 10.151], [1.944, 8.062, 9.469], [8.612, 9.906, 20.826], [5.112, 7.184, 21.025], [1.613, 8.658, 22.411], [8.562, 0.513, 17.208], [3.354, 2.262, 22.835], [-0.141, 0.821, 21.305], [5.105, 4.654, 20.828], [-0.141, 6.07, 21.312], [4.681, 5.158, 14.319], [5.114, 8.657, 22.415], [3.297, 5.82, 19.159], [8.593, 2.951, 17.418], [6.86, 0.82, 21.312], [2.638, 5.336, 16.558], [6.858, 2.259, 22.84], [5.083, 0.513, 17.084], [-0.138, 9.953, 22.778], [1.61, 7.183, 21.023], [8.433, 8.279, 16.927], [8.662, 4.475, 18.758], [1.609, 1.934, 21.019], [-0.123, 3.223, 19.011], [8.606, 3.406, 22.416], [1.546, 9.555, 18.668], [3.44, 0.574, 19.145], [6.599, 7.094, 15.212], [6.856, 1.789, 17.499], [6.892, 8.493, 18.905], [1.606, 3.405, 22.412], [6.865, 9.953, 22.788], [1.587, 2.981, 17.278], [8.326, 5.379, 16.833], [3.362, 7.513, 22.835], [3.355, 3.278, 19.013], [5.006, 3.102, 17.159], [5.15, 4.374, 18.789], [-0.129, 1.791, 17.509], [3.472, 7.075, 17.586], [-0.141, 2.258, 22.836], [3.36, 6.07, 21.31], [8.611, 7.184, 21.024], [3.28, 1.82, 17.547], [1.571, 4.393, 18.74], [8.609, 1.936, 21.022], [8.656, 9.575, 18.648], [-0.146, 8.554, 18.818], [3.364, 9.956, 22.786], [-0.137, 7.511, 22.839], [6.804, 3.244, 18.971], [8.48, 3.725, 15.483], [5.117, 9.904, 20.83], [5.11, 1.932, 21.026], [6.905, 5.811, 19.1], [8.613, 8.657, 22.412], [6.859, 6.069, 21.313], [-0.105, 5.696, 19.064], [5.124, 5.629, 17.123], [3.359, 0.82, 21.309], [6.85, 4.702, 22.789], [1.616, 9.905, 20.825], [10.038, 2.558, 15.469], [5.106, 3.408, 22.414], [3.363, 8.542, 19.014], [-0.129, 0.539, 19.154], [5.14, 9.648, 18.746], [8.601, 4.656, 20.831], [6.864, 7.51, 22.84], [1.607, 4.654, 20.829], [6.884, 7.056, 17.352], [-0.148, 4.702, 22.785], [3.355, 4.705, 22.786], [5.117, 8.199, 17.211], [4.574, 9.77, 15.392], [8.382, 8.733, 14.818], [1.779, 7.4, 14.882], [5.255, 1.816, 14.26], [6.759, 0.54, 19.144], [-0.132, 6.927, 16.957], [6.009, 7.57, 12.394], [1.481, 2.806, 14.649], [5.31, 6.896, 14.044], [3.946, 7.968, 14.448], [1.838, 8.085, 17.029], [7.0, 2.459, 15.448], [4.075, 4.388, 15.848], [4.416, 7.831, 9.978], [1.622, 0.476, 17.188]]}, "run_times": ["melt and quench of 2 cells with the learned potential PET-MAD, 64 runs (159 atoms): 2,038 to 5,096 s each on 4 vCPUs (AMD EPYC, Intel Xeon).", "r²SCAN relaxation, 122 runs (159 atoms): 91 to 1,051 s each on 16 vCPUs (AMD EPYC, Intel Xeon).", "HSE06 single point, 4 runs (159 atoms): 439 to 852 s each on 16 vCPUs (AMD EPYC, Intel Xeon)."]}